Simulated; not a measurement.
{"formula": "LaNi6As4", "space_group": "P-6m2", "property": "optical response and colour of a metal", "method": {"name": "r²SCAN", "program": "dft", "known_error": "In our tests on 21 metals, its reflectance near 633 nm missed the measured one by 4 percentage points in the median, but by 19 to 28 in copper, TiN and AuAl₂, and in an earlier test by 38 in VN."}, "notes": ["The spectrum is that of independent particles, without local fields or spin–orbit coupling. The free electrons' damping isn't calculated, but taken as 0.1 eV. The transitions between bands are smeared by 0.1 eV, and their lifetimes, which would smooth peaks and dips, are left out.", "A reflectance is a flat surface's at normal incidence, and the colour is that of its mirror reflection in daylight. They and ε are means over polarisations. The film is free-standing and has that mean ε, and the sunlight is AM1.5G. The sphere is far smaller than the wavelength, and a value for a range is a mean over photon energy. The dip is the lowest clear local minimum from 390 to 750 nm, and its place is only rough.", "r²SCAN misplaces the f levels of La, so the transitions from or to them are unreliable.", "The lowest plasmon is taken as the first energy at which ε₁ rises through zero with an ε₂ under 2, or under 5 if that zero is sharp. The strongest peak of energy loss can lie far higher. Over 8 eV ε₁ often grazes zero, so the plasmon can be many eV wide, and another zero could have counted. Its energy hasn't been tested against measurement."], "structure": {"cell": {"a": 6.838, "c": 3.851}, "sites": [["La", "1a", 0, 0, 0], ["Ni", "3j", 0.5397, 0.4603, 0], ["Ni", "3k", 0.2072, 0.7928, 0.5], ["As", "1c", "1/3", "2/3", 0], ["As", "3k", 0.8084, 0.1916, 0.5]], "relaxed_in": "r²SCAN", "starting_structure": "a guess, made by putting other elements into a known structure and scaling its cell"}, "values": {"unscreened_plasma_energy_of_free_electrons_eV": 3.25, "least_unscreened_plasma_energy_over_polarisations_eV": 2.81, "polarisation_of_plasmon_and_onset": "along c", "lowest_plasmon_eV": 17.29, "interband_onset_eV": null, "reflectance_percent": {"450 nm": 41, "550 nm": 46, "633 nm": 47, "650 nm": 47}, "permittivity_at_633_nm": {"ε1": 2.6, "ε2": 16}, "dip_in_reflectance": {"wavelength_nm": 460, "reflectance_percent": 40}, "interband_ε2": {"0.5 eV": 99, "0.75 eV": 46, "1 eV": 28, "1.25 eV": 18, "1.5 eV": 17, "2 eV": 16, "3 eV": 14, "5 eV": 9.8}, "colour_CIELAB": {"L*": 73, "a*": 0, "b*": 5, "C*": 5}, "sunlight_absorbed_by_an_opaque_piece_percent": 46, "daylight_through_a_10_nm_film_percent": 30, "width_of_hyperbolic_range_eV": 0.0, "absorption_of_a_small_sphere_in_water_um2_per_um3": {"400 to 700 nm": 15, "700 to 1350 nm": 7.3}, "mean_interband_ε2_from_800_to_2500_nm": 36}, "ground_state": {"method": "r²SCAN", "program": "dft", "energy_above_hull_meV_per_atom": 115, "magnetic_order": "none"}, "notes_on_the_results": {"notes": ["The free electrons' plasma energy is 3.25 eV (2.8 across c and 4.0 along c). The plasmon is given for light polarised along c, where the crystal conducts best. That polarisation's ε₁ first rises through zero at 1.44 eV, but with an ε₂ of 15 that is too damped to count as a plasmon. The lowest zero that is sharp, or has little loss, is the plasmon at 17.29 eV.", "Up to 8 eV, the mean ε₂ of the transitions between bands has a local peak of 11 at 4.7 eV. For light polarised along c, the ε₂ of the transitions between bands is already over 1 at 0.3 eV, the lowest energy that is looked at, so no onset is given. A clear window, in which it stays under 1 just above the plasmon, is looked for only where the plasmon lies under 5 eV.", "At 633 nm, depending on the polarisation, it reflects 47% across c and 49% along c, a contrast of 2 points.", "Between 0.5 and 5 eV, a small sphere of it in water absorbs with its most prominent peak at 4.00 eV, where its cross-section for each volume is 38 μm² per μm³ and ε is 1.0 + 8.4i. The sphere's plasmon needs ε₁ near −3.5 and a small ε₂.", "From 5.16 eV to 5.81 eV, ε₁ is negative for one polarisation and positive for another, and that is the widest of several such stretches. But to count as hyperbolic it has to be larger in size than ε₂ in both, and no such range is 0.05 eV wide. Within that stretch it comes nearest at 5.56 eV, where ε is 1.2 + 9.1i across c and −2.2 + 8.8i along c."]}, "run_times": {"this_property": ["r²SCAN single point with independent-particle optics (11 atoms, 539 k-points, 182 bands, k·p interpolation between the k-points): 2.9 min on 4 vCPUs (AMD EPYC)."]}}